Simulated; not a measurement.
{"formula": "LiCu3TiSe4", "space_group": "P-43m", "property": "electric field gradients and quadrupole couplings", "method": {"name": "r²SCAN", "program": "dft", "known_error": "In our tests on 74 crystals, 83 quadrupole couplings of various elements lay typically 10% from the measured ones, and within 25% four times in five, though small ones can be far off."}, "notes": ["The gradients are for atoms at rest. Vzz is the tensor's principal value of largest size. A coupling is the size of eQVzz/h, for the isotope's tabulated quadrupole moment Q (Stone, IAEA, INDC(NDS)-0833, 2021).", "The remaining notes are on the crystal's structure and ground state.", "r²SCAN puts Cu's and Ag's filled d levels too high, so such a compound's gap is typically 0.6 to 1.1 eV too narrow, and can close."], "structure": {"cell": {"a": 5.707}, "sites": [["Li", "1a", 0, 0, 0], ["Cu", "3c", 0, 0.5, 0.5], ["Ti", "1b", 0.5, 0.5, 0.5], ["Se", "4e", 0.2572, 0.2572, 0.2572]], "relaxed_in": "r²SCAN", "starting_structure": "a calculated one, made by putting other elements into a structure from the Materials Project or the Crystallography Open Database and relaxing it with the learned potential PET-OMat"}, "values": {"sites": {"Li": {"Vzz_1e21_V_per_m2": 0.0}, "Cu": {"Vzz_1e21_V_per_m2": -1.12, "asymmetry": 0.0, "Vzz_axis": "along ⟨100⟩", "isotope": "63Cu", "quadrupole_coupling_size_MHz": 5.94, "highest_NQR_line_MHz": 2.97}, "Ti": {"Vzz_1e21_V_per_m2": 0.0}, "Se": {"Vzz_1e21_V_per_m2": -7.7, "asymmetry": 0.0}}}, "ground_state": {"method": "r²SCAN", "program": "dft", "energy_above_hull_meV_per_atom": 0, "magnetic_order": "none"}, "notes_on_the_results": {"notes": ["Among the atoms of Cu, Vzz lies along 3 different directions.", "By Löwdin's projections, Cu's d orbitals hold 9.78 electrons, and dxy + dx²−y² − (dxz + dyz)/2 − dz² is +0.02, with z along the axis of Vzz. These counts move charge from anions to cations, so they compare only between sites with like neighbours, and to about 0.03 electron. A positive imbalance makes Vzz more positive, but uneven p orbitals, which aren't counted, often outweigh it."]}, "run_times": {"this_property": ["r²SCAN single point with electric field gradients (9 atoms, 256 k-points): 15 s on 4 vCPUs (Intel Xeon).", "r²SCAN single point (9 atoms, 256 k-points): 19 s on 4 vCPUs (Intel Xeon).", "Together these used 2.3 vCPU-minutes."]}}